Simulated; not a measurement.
{"formula": "Ni2VSn", "space_group": "Fm-3m", "property": "relaxed structure and ground state", "method": {"name": "BLYP", "program": "dft", "in_general": "The crystal is relaxed with density functional theory in a plane-wave PAW code, using BLYP, a GGA functional, with spin. DFT starts from a learned potential's guess (PET-MAD or PET-OMat) where that lies near the starting structure, and from the starting structure too where the guess goes far. A few collinear magnetic orders are tried wherever a moment survives, and the relaxation keeps the starting symmetry unless such an order lowers it. All this is at 0 K, for perfectly ordered crystals, without zero-point energy, spin–orbit coupling, a Hubbard U or long-range dispersion forces."}, "values": {"volume_Å3_per_atom": 14.62, "density_g_per_cm3": 8.15, "formation_energy_eV_per_atom": 0.011, "band_gap_eV": 0.0, "magnetic_order": "antiferromagnetic", "net_spin_moment_μB_per_formula_unit": 0.0, "largest_atomic_spin_moment_μB": 1.22}, "structure": {"cell": {"a": 6.161}, "sites": [["Ni", "8c", 0.25, 0.25, 0.25], ["V", "4a", 0, 0, 0], ["Sn", "4b", 0.5, 0.5, 0.5]], "relaxed_in": "BLYP", "starting_structure": "a measured one from the Crystallography Open Database", "before_relaxation": {"space_group": "Fm-3m", "cell": {"a": 6.035}, "sites": [["Ni", "8c", 0.25, 0.25, 0.25], ["V", "4a", 0, 0, 0], ["Sn", "4b", 0.5, 0.5, 0.5]]}}, "measured": ["Measured at an unlisted temperature: a = 6.035 Å (Dopovidi Akademii Nauk Ukrains'koi RSR, page 1606, 1963; COD 1522212). The relaxed volume is 6.4% larger."], "notes_on_the_results": {"notes": ["Relaxed Ni₂VSn: space group Fm-3m, 4 atoms in the primitive cell, 14.62 Å³ per atom, 8.15 g/cm³", "Neighbours: Ni has 4 V at 2.67 Å, 4 Sn at 2.67 Å and 6 Ni at 3.08 Å. V has 8 Ni at 2.67 Å and 6 Sn at 3.08 Å. Sn has 8 Ni at 2.67 Å and 6 V at 3.08 Å.", "Formation energy: 0.011 eV per atom, from ferromagnetic fcc Ni (space group Fm-3m), bcc V (space group Im-3m) and grey Sn (space group Fd-3m).", "Magnetism: antiferromagnetic, with no net moment. Spins are opposed in half of the V–V pairs at 4.36 Å and in all at 6.16 Å. The spins form alternating (111) layers, 3.6 Å apart. The moments within atomic spheres, whose radii are about 0.4 of each atom's shortest bond and so grow with it, are Ni ±0.08, V ±1.22 μB.", "This is the lowest state found from six collinear starts. On the structure relaxed from parallel spins, rougher runs with fewer k-points give the states these energies in meV per V, by the share of V–V pairs that are opposed: this order (half at 4.34 Å and all at 6.14 Å), −22; 2/3 at 4.34 Å and 1/3 at 6.14 Å, −15.7; 2/3 at 4.34 Å and none at 6.14 Å, −7.3; parallel (0.7 μB on V), 0. With each relaxed and with the full k-points, this state lies 29 meV per V below parallel spins. The list leaves out the state without moments, which lies at +2.2.", "This order strains the crystal by up to 1.5% and shifts atoms by up to 0.09 Å, which is averaged out in the structure above.", "Band gap (BLYP): none, so it is a metal. The density of states at the Fermi level, averaged over about 0.1 eV, is 1.09 per eV per atom."]}, "run_times": {"this_calculation": ["BLYP single point, 8 runs: from 3 s (4 atoms, 8×8×8 k-mesh, light settings) to 10 s (16 atoms, 128 k-points, spin-polarised, light settings) on 4 vCPUs (AMD EPYC), summing to 40 s.", "BLYP single point (8 atoms, 2,048 k-points, spin-polarised): 15 s on 16 vCPUs (AMD EPYC).", "BLYP relaxation, 5 runs (4 atoms, spin-polarised): from 6 s (9×9×9 k-mesh, 4 steps) to 12 s (15×15×15 k-mesh, 4 steps) on 4 vCPUs (AMD EPYC), summing to 41 s.", "BLYP relaxation, 2 runs (spin-polarised): 10 s (4 atoms, 16×16×16 k-mesh, 4 steps) and 13 s (8 atoms, 392 k-points, 7 steps) on 16 vCPUs.", "BLYP single point with band energies (8 atoms, 2,048 k-points, bands at 229 k-points, spin-polarised): 26 s on 16 vCPUs (Intel Xeon).", "Together these used 22 vCPU-minutes."]}}